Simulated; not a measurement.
{"formula": "Ti2In5", "space_group": "P4/mbm", "property": "phonon spectrum", "method": {"name": "harmonic phonons by finite displacements in r²SCAN", "program": "The DFT code for the forces and phonopy 4.13 for the interpolation, with our own scripts for the force constants and sums", "known_error": "In our tests on crystals that r²SCAN makes magnetic metals, the highest optical frequency at Γ, without any longitudinal shift, was typically 4% from the measured one and at worst 19% (12 crystals), but it gave a stable ferromagnet (hcp Co) a large imaginary mode in two programs."}, "notes": ["Those differ slightly, which adds to the error of any difference between the runs, and can by itself fail a check.", "The force constants are from frozen waves at 7 distinct wavevectors, on a superlattice that is at least 12 Å across.", "The electrons are smeared by 0.15 eV, which weakens any anomaly that comes from the Fermi surface.", "The sums over the modes are given whether or not the crystal survives to each temperature, and leave out anharmonicity, thermal expansion, the electrons' part and the spins' part.", "The k-points can move a metal's low modes far: in our tests a denser mesh raised one by half in one metal, and made a large imaginary one real in another.", "The spectrum is that of this magnetic state, and weak moments that the real metal lacks could hide an instability.", "An instability that the Fermi surface causes between the calculated wavevectors could be missed, as could a weak one to a uniform strain.", "The Debye temperature is that of a Debye spectrum with the same mean frequency, and can lie far from the usual one, which rests on the sound waves.", "The dispersion's lines are in the reciprocal axes of the conventional cell, and run from Γ up to the wave that doubles the primitive cell. A point with * is interpolated, which is least sure for the lowest branches, and can make a real mode imaginary.", "The remaining notes are on the crystal's structure and ground state.", "r²SCAN can give a metal moments that are too large, or that the real one lacks, and can choose the wrong order."], "structure": {"cell": {"a": 10.025, "c": 3.004}, "sites": [["Ti", "4g", 0.1796, 0.6796, 0], ["In", "2c", 0, 0.5, 0.5], ["In", "8j", 0.0641, 0.207, 0.5]], "relaxed_in": "r²SCAN", "starting_structure": "a measured one from the Crystallography Open Database"}, "values": {"has_imaginary_modes": false, "highest_frequency_cm-1": 245, "optical_frequencies_at_gamma_cm-1": [55, 55, 58, 63, 63, 63, 63, 65, 66, 67, 68, 68, 87, 94, 96, 96, 107, 107, 114, 114, 116, 124, 136, 136, 140, 158, 158, 160, 160, 160, 163, 171, 190, 190, 198, 209, 219, 232, 232], "frequencies_at_zone_boundary_cm-1": {"X": [39, 39, 40, 40, 58, 58, 61, 61, 63, 63, 64, 64, 67, 67, 77, 77, 93, 93, 98, 98, 107, 107, 120, 120, 124, 124, 142, 142, 156, 156, 159, 159, 162, 162, 185, 185, 196, 196, 218, 218, 231, 231], "M": [45, 45, 47, 47, 52, 52, 64, 64, 65, 65, 66, 66, 67, 67, 84, 84, 91, 91, 95, 95, 103, 103, 120, 120, 129, 129, 138, 138, 154, 154, 160, 160, 161, 161, 193, 193, 198, 198, 221, 221, 229, 229], "Z": [57, 57, 70, 74, 74, 87, 88, 102, 102, 109, 110, 112, 119, 119, 119, 137, 137, 139, 140, 142, 142, 143, 144, 145, 145, 146, 146, 149, 149, 152, 166, 171, 200, 200, 201, 201, 202, 219, 231, 236, 236, 244], "A": [58, 58, 69, 69, 77, 77, 88, 88, 103, 103, 124, 124, 128, 128, 131, 131, 136, 136, 137, 137, 140, 140, 143, 143, 146, 146, 146, 146, 147, 147, 189, 189, 198, 198, 199, 199, 203, 203, 234, 234, 240, 240], "R": [61, 61, 65, 65, 79, 79, 96, 96, 106, 106, 107, 107, 126, 126, 134, 134, 137, 137, 140, 140, 142, 142, 143, 143, 144, 144, 146, 146, 149, 149, 186, 186, 188, 188, 203, 203, 212, 212, 228, 228, 244, 244]}, "dispersion_cm-1": {"(ζ, 0, 0)": {"ζ = 0": [0, 0, 0, 55, 55, 58, 63, 63, 63, 63, 65, 66, 67, 68, 68, 87, 94, 96, 96, 107, 107, 114, 114, 116, 124, 136, 136, 140, 158, 158, 160, 160, 160, 163, 171, 190, 190, 198, 209, 219, 232, 232], "ζ = 1/4*": [20, 21, 36, 51, 56, 57, 58, 63, 63, 63, 65, 66, 67, 67, 68, 91, 92, 94, 95, 106, 108, 109, 117, 119, 125, 126, 138, 145, 156, 158, 159, 159, 160, 163, 177, 189, 192, 198, 212, 220, 231, 232], "ζ = 1/2": [39, 39, 40, 40, 58, 58, 61, 61, 63, 63, 64, 64, 67, 67, 77, 77, 93, 93, 98, 98, 107, 107, 120, 120, 124, 124, 142, 142, 156, 156, 159, 159, 162, 162, 185, 185, 196, 196, 218, 218, 231, 231]}, "(ζ, ζ, 0)": {"ζ = 0": [0, 0, 0, 55, 55, 58, 63, 63, 63, 63, 65, 66, 67, 68, 68, 87, 94, 96, 96, 107, 107, 114, 114, 116, 124, 136, 136, 140, 158, 158, 160, 160, 160, 163, 171, 190, 190, 198, 209, 219, 232, 232], "ζ = 1/4*": [29, 29, 50, 51, 54, 56, 58, 62, 63, 63, 63, 66, 66, 67, 70, 89, 90, 95, 99, 102, 105, 114, 117, 118, 123, 125, 138, 145, 155, 156, 159, 160, 160, 162, 183, 191, 193, 198, 215, 220, 230, 231], "ζ = 1/2": [45, 45, 47, 47, 52, 52, 64, 64, 65, 65, 66, 66, 67, 67, 84, 84, 91, 91, 95, 95, 103, 103, 120, 120, 129, 129, 138, 138, 154, 154, 160, 160, 161, 161, 193, 193, 198, 198, 221, 221, 229, 229]}, "(0, 0, ζ)": {"ζ = 0": [0, 0, 0, 55, 55, 58, 63, 63, 63, 63, 65, 66, 67, 68, 68, 87, 94, 96, 96, 107, 107, 114, 114, 116, 124, 136, 136, 140, 158, 158, 160, 160, 160, 163, 171, 190, 190, 198, 209, 219, 232, 232], "ζ = 1/4*": [52, 52, 70, 73, 73, 91, 93, 97, 104, 104, 106, 108, 108, 108, 109, 111, 111, 112, 114, 116, 116, 116, 119, 119, 120, 129, 135, 135, 152, 152, 185, 192, 192, 195, 197, 205, 208, 208, 221, 230, 231, 231], "ζ = 1/2": [57, 57, 70, 74, 74, 87, 88, 102, 102, 109, 110, 112, 119, 119, 119, 137, 137, 139, 140, 142, 142, 143, 144, 145, 145, 146, 146, 149, 149, 152, 166, 171, 200, 200, 201, 201, 202, 219, 231, 236, 236, 244]}}, "density_of_states": {"bin_width_cm-1": 20, "percent_of_modes": [0, 1, 5, 13, 11, 15, 17, 10, 3, 10, 7, 8, 1]}, "mean_frequency_cm-1": 133, "mean_frequency_by_element_cm-1": {"Ti": 192, "In": 110}, "debye_temperature_of_the_mean_frequency_K": 256, "widest_gap_cm-1": 0, "zero_point_energy_meV_per_atom": 24.8, "vibrational_free_energy_meV_per_atom": {"50 K": 24, "100 K": 19, "200 K": -4, "298 K": -39, "600 K": -189, "1000 K": -449}, "vibrational_entropy_J_per_K_mol_atoms": {"50 K": 4.8, "100 K": 14.7, "200 K": 29.2, "298 K": 38.6, "600 K": 55.6, "1000 K": 68.3}, "isochoric_heat_capacity_J_per_K_mol_atoms": {"50 K": 9.7, "100 K": 18.3, "200 K": 22.9, "298 K": 24.0, "600 K": 24.7, "1000 K": 24.9}, "isochoric_specific_heat_at_298_K_J_per_g_K": 0.251, "mean_on_site_force_constant_N_per_m": {"Ti": 108, "In": 92}, "rms_displacement_along_one_axis_at_298_K_Å": {"Ti": 0.079, "In": 0.09}, "rms_displacement_along_one_axis_at_0_K_Å": {"Ti": 0.045, "In": 0.039}, "rms_displacement_by_axis_at_298_K_Å": {"Ti": {"c": 0.081, "perpendicular to c": 0.077}, "In": {"c": 0.088, "perpendicular to c": 0.09}}}, "ground_state": {"method": "r²SCAN", "program": "dft", "energy_above_hull_meV_per_atom": 0, "magnetic_order": "antiferromagnetic"}, "notes_on_the_results": {"notes": ["The zone's boundary is listed only where a wave doubles the cell. The softest mode there has 90% of its kinetic energy on In, and moves the atoms mostly along c. In moves furthest.", "The spectrum has no gap wider than 6 cm⁻¹.", "The forces are those of its calculated antiferromagnetic order at 0 K."]}, "run_times": {"this_property": ["r²SCAN single point, 45 runs (spin-polarised): from 20 s (14 atoms, 128 k-points) to 5.3 min (56 atoms, 32 k-points) on 16 vCPUs, summing to 1.9 h.", "r²SCAN single point (28 atoms, 64 k-points, spin-polarised): 6.0 min on 16 vCPUs (AMD EPYC).", "phonopy, phonon spectrum and thermal properties from given force constants (14 atoms): 1 s on 4 vCPUs (Intel Xeon).", "phonopy, phonon density of states from given force constants (14 atoms): 1 s on 4 vCPUs (Intel Xeon).", "phonopy, phonon dispersion from given force constants (14 atoms): 1 s on 4 vCPUs (Intel Xeon).", "Together these used 31 vCPU-hours."]}}